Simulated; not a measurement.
{"formula": "C18H10O4", "space_group": "P-1", "property": "orbital make-up of the electronic states", "method": {"name": "r²SCAN+rVV10, with Löwdin's projections of the states", "program": "our DFT code", "known_error": "In our tests on 61 crystals, our DFT code and VASP agreed within 0.05 eV on a centre and 1 point on a share nine times in ten, but another choice of orbitals often changes a share by 10 to 60% of itself, and typically moves a centre by 0.1 eV, or by 0.3 for an early metal's d and 0.7 for a metal's p."}, "notes": ["Our DFT code projects the states on free atoms' orbitals, made orthogonal by Löwdin's method, and our own script averages over energy, so counts and shares are approximate.", "A shell's centre is the mean energy of the middle 80% of its filled states, over all its element's atoms, and its marks are the means around their 10% and 90% points. Its count includes its share of the bonds, so a formally empty shell has one too.", "Energies are from the valence-band top, and states are counted down to −12 eV. A shell may have gaps between its marks, so its centre is a mean and needn't be a level. Weight in a distant band can pull a mark far out, and the centre too.", "The shares of the highest filled and the lowest empty state are means over any states that are degenerate with them. Those within 0.3 eV can differ, since a flatter band nearby can outweigh that state.", "The rest of the states lies in shells that aren't named, such as most elements' outer s, or in no orbital, as between the atoms."], "caution": "Some of these results are doubtful; see the notes after them.", "values": {"filled_shells": {"C 2p": {"electrons_per_atom": 2.7, "centre_eV": -5.62, "lower_mark_eV": -10.2, "upper_mark_eV": -1.9}, "H 1s": {"electrons_per_atom": 0.7, "centre_eV": -6.46, "lower_mark_eV": -10.5, "upper_mark_eV": -4.0}, "O 2p": {"electrons_per_atom": 4.4, "centre_eV": -4.96, "lower_mark_eV": -9.0, "upper_mark_eV": -2.0}}, "shares_within_0.3_eV_of_the_valence_band_top_percent": {"C 2p": 85, "O 2p": 14, "the rest": 1}, "shares_within_0.3_eV_of_the_conduction_band_bottom_percent": {"C 2p": 85, "O 2p": 12, "the rest": 2}, "shares_of_the_highest_filled_state_percent": {"C 2p": 89, "O 2p": 10, "the rest": 1}, "shares_of_the_lowest_empty_state_percent": {"C 2p": 86, "O 2p": 11, "the rest": 2}}, "structure": {"cell": {"a": 6.803, "b": 6.994, "c": 7.582, "alpha": 110.78, "beta": 94.21, "gamma": 110.38}, "sites": [["C", "2i", 0.0418, 0.0368, 0.1002], ["C", "2i", 0.129, 0.2542, 0.2263], ["C", "2i", 0.2086, 0.3564, 0.4332], ["C", "2i", 0.2311, 0.2694, 0.5691], ["C", "2i", 0.2328, 0.627, 0.3192], ["C", "2i", 0.2668, 0.586, 0.492], ["C", "2i", 0.3048, 0.4177, 0.7625], ["C", "2i", 0.3423, 0.7348, 0.685], ["C", "2i", 0.3573, 0.6469, 0.8209], ["H", "2i", 0.0415, 0.9156, 0.1582], ["H", "2i", 0.1962, 0.0935, 0.5252], ["H", "2i", 0.3212, 0.3555, 0.8724], ["H", "2i", 0.3889, 0.9121, 0.7257], ["H", "2i", 0.4077, 0.7547, 0.9741], ["O", "2i", 0.146, 0.4203, 0.1626], ["O", "2i", 0.2683, 0.7967, 0.2959]], "relaxed_in": "r²SCAN+rVV10", "starting_structure": "a measured one from the Crystallography Open Database"}, "ground_state": {"method": "r²SCAN+rVV10", "program": "our DFT code", "energy_above_hull_meV_per_atom": 237, "magnetic_order": "none"}, "notes_on_the_results": {"notes": ["What a shell has below the lowest energy that is counted, as in the 2s bands of N, O and F, is left out, so its count can be short. That limit may run through a band here, so the marks and centres of C 2p and H 1s may depend on it.", "The remaining notes are on the crystal's structure and ground state.", "Its volume ends 5% smaller than in the measured structure from which it began. The calculation leaves out thermal and zero-point expansion.", "In our tests on crystals of molecules, so narrow a gap in r²SCAN+rVV10 was typically 25 to 40% narrower than HSE06's, which may itself be too narrow."]}, "run_times": {"this_property": ["Our DFT code, r²SCAN+rVV10 single point with density of states (32 atoms, 80 k-points, 720-point k-mesh for the density of states): 61 s on 16 vCPUs (AMD EPYC)."]}}